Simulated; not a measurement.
{"formula": "CuS", "space_group": "Cmcm", "property": "a calculation that gave no result", "of": {"calculation": "the vibrations' shifts with pressure"}, "method": {"name": "the vibrations' shifts with pressure, for the crystal as relaxed in r²SCAN", "program": "dft"}, "notes": ["The remaining notes are on the crystal's structure and ground state.", "A real form can lie above another if it is made at high pressure or temperature. DFT can also misrank two forms, as r²SCAN puts rutile above anatase, and hcp Co above bcc."], "caution": "Some of these results are doubtful; see the notes after them.", "structure": {"cell": {"a": 3.76, "b": 6.549, "c": 16.327}, "sites": [["Cu", "4c", 0, 0.1372, 0.25], ["Cu", "8f", 0, 0.1627, 0.6072], ["S", "4c", 0, 0.8055, 0.25], ["S", "8f", 0, 0.4967, 0.5644]], "relaxed_in": "r²SCAN", "starting_structure": "a measured one from the Crystallography Open Database"}, "ground_state": {"method": "r²SCAN", "program": "dft", "energy_above_hull_meV_per_atom": 8, "magnetic_order": "none"}, "notes_on_the_results": {"notes": ["No shifts with pressure are given, since the cell's shape doesn't follow smoothly.", "The remaining notes are on the crystal's structure and ground state.", "The crystal lies 8 meV per atom above another structure of this formula, one from our own calculations in space group R-3m."]}, "run_times": {"this_calculation": ["r²SCAN relaxation in a fixed cell, 8 runs (12 atoms, 507 k-points): from 28 s (5 steps) to 59 s (10 steps) on 16 vCPUs, summing to 5.5 min."]}}